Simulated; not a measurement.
{"fragment": "RuCl4", "formula": "RuCl4", "covered_by": "Zn*, 16 in the cell, or 15.7 a nm²", "face": "Ru(0001)", "about": "Part of a network of reactions for the thermal atomic layer deposition of Ru on itself. The slab was cut from the crystal at rev-vdW-DF2's lattice (a = 2.711, c = 4.276 Å), and is 6.4 Å thick, with its lowest 50% of atoms held. In rev-vdW-DF2's tests of this slab with Cl, CO and an adatom, a finer k-mesh than the energies' moved an energy of adsorption by up to 0.01 eV (0.5%), a wider cell (where the site was the same) by 0.01 eV (0.6%), and more held layers by 0.07 eV (3.3%), where the percentages are of those energies' mean size.", "method": "Plane-wave PAW DFT in our DFT code. rev-vdW-DF2 made the structures and vibrations, from starts that learned potentials proposed, and r²SCAN+rVV10, optB88-vdW and RPBE are single points on those structures. optB88-vdW is close kin to rev-vdW-DF2, so their agreement shows little. RPBE has no dispersion, so it binds large fragments too weakly, to the slab and to each other. A star marks what is adsorbed. Energies are electronic, with no zero-point energy unless they say so. PET-MAD ran with D3 dispersion. The slab is Ru64, with its lowest 32 atoms held, in a cell of 1.02 nm² by 25 Å, with a dipole correction. Its k-mesh is 2×2 shifted for structures and 3×3 shifted for energies, which are extrapolated from a Gaussian smearing of 0.2 eV. Each energy had a search for lower electronic states. rev-vdW-DF2's also tested for a magnet, and the other methods have spin only where it found one. In a bond or a structure the slab's atoms are marked (s) and the layer's (l), and z is from the slab's highest atom under the layer alone. Atoms count as bonded within 1.22 times the sum of their covalent radii plus 0.1 Å, and hollows of different stacking aren't told apart. Wavenumbers are with the slab held still, so by the reduced mass the stretch of a bond to one of its atoms is too low, by up to about half where that atom is much the lighter. The layer is held still too, so the stretch of a heavy atom's bond to one of its light atoms can be several times too low. The layer serves as the surface. Its atoms stay near their places in the lowest arrangement found in which all touch the slab, and none of the slab's moves by over about 1.8 Å. Each energy is taken against that layer alone. Whatever the equation names is added to the whole layer. Whether such a layer would form, or last at a process's temperature, isn't tested here.", "the_layer_alone_in_rev-vdW-DF2": {"copies_by_their_bonds": {"Zn to 3 Ru": 16}, "contacts_of_bonding_length_between_copies": {"Zn–Zn": 48}}, "known_errors": ["Against 9 binding energies of H, O and small molecules on Ru, Rh and Ir, derived from measurements, the mean absolute error was 0.33 eV (29% of the mean size) in rev-vdW-DF2, 0.49 (43%) in r²SCAN+rVV10, 0.33 (29%) in optB88-vdW and 0.29 (25%) in RPBE. In rev-vdW-DF2, all of them were too strong. RPBE's error is mostly that of NH₃ and two alkanes, which it binds too weakly or not at all. In rev-vdW-DF2, 7 differences between them of over 0.2 eV (0.61 on average) were 25% off, and 100% had the right sign. So rev-vdW-DF2 missed our pass mark (0.2 eV and 25%, with differences under 50% off and 85% right in sign). Trends between faces are barely tested. No measured case had a halogen, a precursor or a large ligand, or was on Mo or a compound.", "In all 26 whole reactions that were checked against tabulated enthalpies (of metal halides, carbonyls and RuO₄), all four methods put the way from the gaseous precursor to the film too far uphill, by a mean 1.6 to 1.9 eV a molecule (47% to 57% of the mean size). Their spread doesn't show this error, and how it's shared among the steps is unknown.", "That check is of clean faces. Among spectators only two values were checked, water's binding among O on Ru and CO's barrier to burning among O on Rh (with 0.44 of a layer, against the measured 0.5), and the mean absolute error was 0.18 eV (20% of the mean size) in rev-vdW-DF2, 0.33 (37%) in r²SCAN+rVV10, 0.18 (21%) in optB88-vdW and 0.27 (30%) in RPBE. These are too few for a pass.", "A lower arrangement may exist. A fragment that is no step's reactant has seldom had such a start.", "Of 161 random states and tops on covered faces, a search twice as long from another seed found one lower by over 0.1 eV for 29 (18%), by 1.12 eV at most, and only a higher one for 25. It found one for 1 of the 2 that had none.", "In 14 random cases with no spin in the narrower cells, VASP's r²SCAN+rVV10 gave the saddles' heights over their two ends within 0.008 eV of this program's on average (1.0% of their mean size), and 0.04 eV at worst."], "search": "The learned potential PET-MAD relaxed 112 starts, and then 96 changes to the lowest. The starts brought the free molecule down onto the layer, and as that could bond its centre to the surface, 72 more were docked. Another learned potential relaxed the lowest again, with more starts. DFT relaxed 5 of the proposed structures.", "reaction": "RuCl4(g) → RuCl4*", "its_energy_eV": {"covered": {"rev-vdW-DF2": -3.79, "r²SCAN+rVV10": -4.42, "optB88-vdW": -3.83, "RPBE": -1.88, "range": "2.54 eV, 73% of their mean size (0.63 eV without RPBE)", "signs": "agree"}, "clean": {"rev-vdW-DF2": -6.16, "r²SCAN+rVV10": -6.74, "optB88-vdW": -6.04, "RPBE": -3.91}}, "rise_from_the_clean_face_eV": {"rev-vdW-DF2": 2.37, "r²SCAN+rVV10": 2.32, "optB88-vdW": 2.21, "RPBE": 2.03, "range": "0.34 eV, 15% of their mean size (0.16 eV without RPBE)", "signs": "agree"}, "in_rev-vdW-DF2": {"bonded": "Ru to 3 Zn; Cl to 1 Zn (×2); Cl to 2 Zn (×2)", "bonded_on_the_clean_face": "Ru to 3 Ru; Cl to 1 Ru (×2); Cl to 2 Ru (×2)", "bonds_to_the_slab_Å": {"Ru1–Zn(l)": [2.53, 2.62, 2.62], "Cl2–Zn(l)": [2.56], "Cl3–Zn(l)": [2.48], "Cl4–Zn(l)": [2.58, 2.73], "Cl5–Zn(l)": [2.58, 2.72]}, "own_bonds_Å": {"Ru1–Cl2": 2.4, "Ru1–Cl3": 2.4, "Ru1–Cl4": 2.4, "Ru1–Cl5": 2.4}, "bader_charge_e": -1.64, "bader_charges_e": {"Ru1": 0.41, "Cl2": -0.52, "Cl3": -0.52, "Cl4": -0.51, "Cl5": -0.51}, "work_function_eV": {"the_layer_alone": 4.74, "with_it": 5.36}, "wavenumbers_cm-1": "37 40 51 114 124 130 142 148 153 158 194 240 257 270 276", "structure_Å": "Ru1 0.00 0.00 4.18; Cl2 0.00 -2.38 4.47; Cl3 0.00 2.37 4.54; Cl4 2.38 -0.15 4.40; Cl5 -2.38 -0.15 4.40; Zn(l) 1.33 0.95 2.13; Zn(l) -0.01 -1.43 2.09; Zn(l) -1.35 0.95 2.14; Zn(l) -0.01 3.35 2.26; Zn(l) 2.76 -1.43 2.20; Zn(l) -2.77 -1.43 2.20"}, "notes": ["Each method takes the free molecule at its own lowest spin, with 0 unpaired electrons in rev-vdW-DF2, but 4 in r²SCAN+rVV10. On the surface they all began from rev-vdW-DF2's spin, so one that favours another may bind it too weakly, by up to several tenths of an eV."], "doubts": ["Some of these results are doubtful; see the notes after them."], "notes_on_the_results": {"doubts": ["On PET-MAD 47 of 112 starts of RuCl4* on the clean face broke up, so it may split as it lands. Its state is only the lowest that stayed whole."]}, "run_times": ["a search for a fragment's layers with the learned potential PET-MAD (82 atoms): 614 s on 16 vCPUs (AMD EPYC).", "anneals by molecular dynamics, and relaxations with a learned potential, and not DFT (80 atoms): 106 s on one shared H100.", "relaxations with a learned potential, and not DFT, 2 runs (80 to 85 atoms): 1 to 14 s each on one shared H100.", "rev-vdW-DF2 relaxation of a slab in our DFT code, 7 runs (80 to 85 atoms): 33 to 429 s each on 16 vCPUs (AMD EPYC, Intel Xeon).", "rev-vdW-DF2 single point on a slab in our DFT code, with a search for lower electronic states, 5 runs (80 to 85 atoms): 26 to 1,014 s each on 16 vCPUs (AMD EPYC, Intel Xeon).", "a search for a fragment's poses with the learned potential PET-MAD (85 atoms): 597 s on 16 vCPUs (AMD EPYC).", "r²SCAN+rVV10 single point on a slab in our DFT code, with a search for lower electronic states, 2 runs (80 to 85 atoms): 198 to 248 s each on 16 vCPUs (AMD EPYC, Intel Xeon).", "optB88-vdW single point on a slab in our DFT code, with a search for lower electronic states, 2 runs (80 to 85 atoms): 58 to 75 s each on 16 vCPUs (AMD EPYC).", "RPBE single point on a slab in our DFT code, with a search for lower electronic states, 2 runs (80 to 85 atoms): 85 to 112 s each on 16 vCPUs (Intel Xeon).", "rev-vdW-DF2 force constants of an adsorbate by finite differences in our DFT code (85 atoms): 1,370 s on 16 vCPUs (Intel Xeon)."]}